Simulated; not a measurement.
{"material": "amorphous Y₂O₃", "defect": "C in place of Y", "method": "These results are calculated by density functional theory, in the hybrid HSE06 unless a key names another functional. The film is modelled by 6 periodic cells, with no surface, which were chosen from 12 for a low energy and a wide gap. First the learned potential PET-MAD-S 1.6 quenched them from the melt at about 600 K/ps, with springs to keep hot anions from pairing. r²SCAN then aged each by keeping whichever of over 100 local disturbances lowered it, and r²SCAN+rVV10 relaxed it to zero stress. Plain r²SCAN then relaxed its atoms once more. Each site is a random Y atom of a cell. The film only relaxes about the defect, and isn't melted or annealed with it, so an impurity that was there during growth may be bonded otherwise. Our plane-wave PAW DFT code relaxed each charge at fixed volume and spin, first in r²SCAN (500 eV) from distorted starts and from the neighbouring charges' structures, and then in HSE06 (450 eV) from the best of those, at the k-point (¼, ¼, ¼), with Γ too for the band edges. Spin–orbit coupling and zero-point motion are left out. Charged cells have Kumagai and Oba's correction, and vertical levels that of Gake et al., both in our own code, with the film's dielectric constants from perturbation theory in r²SCAN, at Γ in one to three of its cells.", "known_error": "In our tests, mostly on vacancies, H and main-group guests in oxides and nitrides, a site's thermodynamic level in HSE06 moved by 0.05 eV in VASP at the same structures (root mean square), by 0.2 in a cell four times as large, and by 0.2 with 60% more starts, which moved a mean of six sites by 0.1. Most hardly moved, and a few by 1 eV or more. Those starts moved HSE06's vertical levels by 0.4 eV, and formation energies in both HSE06 and r²SCAN by 0.2, apart from two sites in Si₃N₄. Where we compared them, HSE06's gaps of such cells lay from about 1.5 eV under measured ones (SiO₂ and AlN) to about 1 over (Nb₂O₅), so whether a level near an edge is in a real film's gap isn't settled.", "check_against_measurements": "In HSE06, eleven vertical levels in amorphous oxides were 0.9 eV from measured absorption, photoemission and detrapping energies (root mean square), which misses our bar of 0.6, though an absorption also has the attraction that these leave out. The error in a change was 1.2 eV, against 2.1 for predicting none. HSE06's thermodynamic levels in two silicate glasses failed against redox potentials in melts: under 80% of pairs were in order, and changes were worse than predicting none. A melt compensates each charge and these cells don't, and the errors follow the defect's charge, by about 1 eV for each unit.", "definitions": "A level is the Fermi level at which two relaxed charges are equal in energy, whatever barrier lies between them. A vertical level keeps the atoms of its first charge, and has no attraction between electron and hole. Each method's edges are its own highest filled and lowest empty levels of the same cell with nothing added. They can be tail states, and they and the film's own traps can lie on the miscoordinated atoms that a fast quench leaves. U is the level at which a charge gains an electron less that at which it loses one. It is given only at sites where every carrier is on or beside the defect, and the spin on the C changes in both steps with no bond between anions made or broken, so its mean needn't be the difference of the mean levels. A carrier counts as spread if under about half of it lies in a sphere of 15 atoms' volume. So small a cell can't hold a shallow, hydrogen-like state. A state with no unpaired electron is spin-restricted. Each method has its own state of each charge, which is the lowest that it found, except that one with a spread carrier has to be 0.7 eV lower to count, and one with a carrier trapped elsewhere 0.5 eV. Charges that weren't tried can be lower, as the film itself can trap further carriers. A bond is any contact within 0.45 Å of the covalent radii's sum that no third atom bridges at over 80°. Formation energies have the Fermi level at the method's own valence edge, and exchange atoms with graphite and hcp Y. They leave out what the glass itself gained, where undoing the defect shows a gain. If the C held all the change, its formal valence would be the charge plus 3. An atom's spin or share is that in its Voronoi cell.", "charges_tried": ["+1", "0", "−1"], "site": "4 of 6", "place_angstrom": [7.39, 3.91, 1.21], "bonds_of_the_Y_that_was_there_in_r2scan": "O at 2.15, O at 2.20, O at 2.24, O at 2.27, O at 2.30 Å", "the_host_cells_atoms_by_number_of_bonds_in_r2scan": {"O": {"3": 7, "4": 48, "5": 8}, "Y": {"5": 6, "6": 29, "7": 7}}, "structure_before_relaxing_made_from_the_r2scan_host": {"lattice_angstrom": [[11.594, -0.158, -0.03], [-0.158, 11.712, -0.091], [-0.03, -0.091, 11.628]], "positions_angstrom": {"O1": [4.39, 6.68, 3.9], "O2": [10.88, 5.79, 2.07], "O3": [1.93, 5.05, 7.48], "O4": [9.68, 0.1, 11.37], "O5": [0.72, 8.98, 9.62], "O6": [5.37, 1.79, 9.56], "O7": [0.29, 10.9, 3.52], "O8": [0.18, 8.76, 1.19], "O9": [7.73, 2.77, 11.01], "O10": [10.01, 2.57, 5.03], "O11": [1.14, 5.57, 4.32], "O12": [6.66, 1.87, 1.87], "O13": [0.48, 2.6, 2.66], "O14": [7.68, 0.02, 6.76], "O15": [8.54, 6.79, 9.41], "O16": [3.58, 3.66, 2.06], "O17": [2.38, 5.71, 10.26], "O18": [1.54, 11.53, 9.18], "O19": [6.56, 8.72, 9.88], "O20": [8.72, 8.84, 0.97], "O21": [1.76, 1.7, 5.58], "O22": [1.97, 10.77, 6.44], "O23": [4.76, 10.24, 6.23], "O24": [10.82, 11.15, 5.95], "O25": [6.28, 10.77, 0.53], "O26": [9.21, 3.2, 2.23], "O27": [9.63, 9.56, 9.36], "O28": [0.84, 0.33, 0.73], "O29": [6.23, 0.5, 4.26], "O30": [7.48, 0.05, 9.66], "O31": [5.68, 4.64, 11.5], "O32": [7.42, 6.74, 3.65], "O33": [5.56, 7.8, 0.81], "O34": [5.82, 6.02, 9.13], "O35": [4.19, 10.88, 9.27], "O36": [10.77, 8.25, 3.87], "O37": [3.43, 8.11, 9.63], "O38": [5.31, 9.52, 3.33], "O39": [3.22, 0.29, 3.03], "O40": [2.27, 8.83, 3.68], "O41": [8.28, 9.53, 3.79], "O42": [7.39, 3.72, 4.83], "O43": [11.19, 6.35, 10.61], "O44": [7.76, 6.03, 6.47], "O45": [10.81, 8.04, 6.69], "O46": [4.17, 4.03, 8.59], "O47": [10.67, 3.0, 10.52], "O48": [2.32, 2.97, 11.19], "O49": [10.62, 0.36, 8.65], "O50": [9.75, 0.49, 2.88], "O51": [7.94, 8.93, 6.53], "O52": [10.19, 5.5, 5.2], "O53": [8.29, 3.45, 8.44], "O54": [8.42, 5.64, 0.22], "O55": [2.51, 6.45, 1.53], "O56": [10.79, 5.18, 8.13], "O57": [5.07, 7.06, 6.66], "O58": [4.27, 4.22, 5.29], "O59": [1.73, 2.42, 8.47], "O60": [4.15, 0.89, 0.37], "O61": [2.11, 7.94, 6.68], "O62": [3.02, 9.3, 0.65], "O63": [4.23, 1.31, 7.05], "Y64": [3.68, 6.21, 8.37], "Y65": [5.33, 0.02, 2.38], "Y66": [9.11, 1.6, 9.6], "Y67": [3.55, 0.23, 5.35], "Y68": [3.92, 8.02, 2.21], "Y69": [0.77, 7.26, 2.89], "Y70": [1.0, 4.16, 9.49], "Y71": [9.22, 10.59, 7.34], "Y72": [4.72, 9.48, 10.86], "Y73": [3.13, 3.23, 6.86], "Y74": [3.54, 4.79, 0.21], "Y75": [6.14, 3.82, 9.36], "Y76": [6.92, 7.51, 7.88], "Y77": [3.85, 8.34, 5.41], "Y78": [7.03, 8.42, 2.4], "Y79": [6.1, 5.54, 5.08], "Y80": [0.47, 6.19, 6.41], "Y81": [2.49, 9.68, 8.36], "Y82": [11.37, 10.82, 10.29], "Y83": [10.52, 1.73, 1.11], "Y84": [9.99, 10.01, 2.58], "Y85": [6.73, 6.69, 10.93], "Y86": [9.45, 4.77, 9.9], "Y87": [1.67, 7.62, 11.09], "Y88": [0.85, 0.73, 7.45], "Y89": [3.23, 1.34, 9.87], "Y90": [10.04, 7.06, 0.66], "Y91": [11.47, 1.03, 4.34], "Y92": [8.06, 10.09, 10.83], "Y93": [10.78, 4.19, 3.5], "Y94": [8.01, 1.88, 3.8], "Y95": [0.48, 9.55, 5.36], "Y96": [1.67, 10.49, 1.93], "Y97": [2.44, 1.93, 1.51], "Y98": [6.29, 1.05, 11.37], "Y99": [8.94, 4.13, 6.38], "Y100": [6.71, 10.37, 5.14], "Y101": [3.11, 4.91, 3.69], "Y102": [10.52, 7.62, 8.84], "Y103": [9.03, 7.47, 5.1], "Y104": [5.82, 0.15, 8.03], "C105": [7.39, 3.91, 1.21]}}, "gap_in_hse06_ev": 5.15, "gap_in_r2scan_ev": 4.18, "levels": [{"charges": "+1/0", "above_valence_edge_in_hse06_ev": 4.25, "below_conduction_edge_in_hse06_ev": 0.9, "above_valence_edge_in_r2scan_ev": 3.35}, {"charges": "0/−1", "above_valence_edge_in_hse06_ev": 2.87, "below_conduction_edge_in_hse06_ev": 2.28, "above_valence_edge_in_r2scan_ev": 2.13}, {"charges": "+1/−1", "above_valence_edge_in_hse06_ev": 3.56, "below_conduction_edge_in_hse06_ev": 1.59, "above_valence_edge_in_r2scan_ev": 2.74}], "vertical_levels": [{"from_charge": "0", "to_charge": "+1", "above_valence_edge_in_hse06_ev": 1.79, "below_conduction_edge_in_hse06_ev": 3.36}, {"from_charge": "−1", "to_charge": "0", "above_valence_edge_in_hse06_ev": 0.56, "below_conduction_edge_in_hse06_ev": 4.59}], "u_by_charge_in_hse06_ev": {"0": -1.38}, "states_in_hse06": [{"charge": "+1", "unpaired_electrons": 0, "lowest_of_the_charges_tried_at_fermi_levels": "below 3.56 eV", "formation_energy_in_r2scan_ev": 4.95, "correction_included_in_hse06_ev": -0.08, "bonds_of_the_added_C": "O at 1.28, O at 1.28, O at 1.28 Å", "unpaired_electrons_tried_in_either_method": [0], "starts": {"HSE06": 1, "r²SCAN": 7}, "largest_force_ev_per_angstrom": 0.043, "relaxed_positions_of_atoms_that_moved_over_0.15_angstrom": {"O1": [4.22, 6.67, 4.01], "O6": [5.18, 2.07, 9.42], "O9": [8.42, 2.83, 11.57], "O10": [9.94, 2.67, 4.85], "O12": [6.71, 1.65, 1.9], "O14": [7.69, -0.1, 7.07], "O15": [8.71, 6.7, 10.02], "O17": [2.6, 5.65, 10.17], "O25": [6.22, 10.3, 0.8], "O26": [9.19, 3.48, 1.93], "O30": [7.28, 0.4, 10.11], "O31": [5.81, 4.21, 11.14], "O32": [7.26, 6.84, 3.94], "O33": [5.55, 7.36, 0.97], "O34": [5.72, 6.12, 9.27], "O38": [5.23, 9.41, 3.49], "O42": [7.29, 3.68, 5.02], "O43": [11.37, 6.25, 10.58], "O44": [7.69, 5.93, 6.77], "O46": [4.75, 4.55, 7.4], "O47": [10.82, 2.95, 10.37], "O53": [8.31, 3.36, 8.56], "O54": [8.59, 5.06, 0.45], "O56": [10.73, 5.29, 8.04], "O57": [5.11, 7.29, 6.71], "O58": [4.13, 3.99, 4.9], "O59": [1.96, 2.39, 8.46], "O60": [4.27, 0.98, 0.39], "O61": [2.22, 7.84, 6.78], "O63": [4.36, 1.37, 6.88], "Y64": [3.63, 6.35, 8.2], "Y70": [1.18, 4.08, 9.53], "Y71": [9.32, 10.47, 7.34], "Y73": [3.18, 3.23, 6.67], "Y74": [3.75, 4.8, 0.16], "Y75": [6.1, 3.97, 8.85], "Y79": [5.88, 5.42, 5.3], "Y83": [10.66, 1.57, 1.08], "Y85": [6.74, 6.42, 11.06], "Y86": [9.64, 4.69, 9.77], "Y89": [3.2, 1.22, 9.97], "Y90": [10.07, 7.1, 0.5], "Y92": [7.93, 10.16, 11.0], "Y94": [7.79, 1.97, 3.75], "Y98": [6.15, 1.92, 11.49], "Y101": [3.0, 4.96, 3.52], "Y104": [5.79, 0.28, 8.14], "C105": [8.72, 3.84, 0.8]}}, {"charge": "0", "unpaired_electrons": 1, "carriers": "on or beside the defect", "formation_energy_in_r2scan_ev": 8.3, "bonds_of_the_added_C": "O at 1.36, O at 1.37, O at 1.38 Å", "atoms_with_most_spin": [{"atom": "C105", "spin": 0.63}], "other_minima": [{"uncorrected_energy_over_this_in_hse06_ev": 0.57, "unpaired_electrons": 1}], "unpaired_electrons_tried_in_either_method": [1], "starts": {"HSE06": 2, "r²SCAN": 13}, "largest_force_ev_per_angstrom": 0.029, "relaxed_positions_of_atoms_that_moved_over_0.15_angstrom": {"O1": [4.23, 6.68, 4.01], "O2": [10.77, 5.92, 2.08], "O6": [5.21, 2.08, 9.41], "O9": [8.48, 2.81, 11.49], "O10": [9.95, 2.66, 4.87], "O12": [6.75, 1.59, 1.88], "O14": [7.71, -0.1, 7.06], "O15": [8.66, 6.7, 9.89], "O17": [2.58, 5.66, 10.15], "O25": [6.22, 10.28, 0.8], "O26": [9.22, 3.46, 1.93], "O30": [7.29, 0.39, 10.09], "O31": [5.77, 4.23, 11.12], "O32": [7.27, 6.85, 3.93], "O33": [5.55, 7.36, 0.96], "O34": [5.72, 6.13, 9.27], "O38": [5.23, 9.4, 3.49], "O42": [7.3, 3.68, 5.01], "O43": [11.35, 6.29, 10.61], "O44": [7.71, 5.94, 6.74], "O46": [4.78, 4.56, 7.38], "O47": [10.9, 2.94, 10.25], "O54": [8.63, 5.12, 0.37], "O57": [5.14, 7.29, 6.71], "O58": [4.16, 3.99, 4.87], "O59": [2.01, 2.39, 8.44], "O60": [4.29, 1.01, 0.39], "O61": [2.24, 7.85, 6.78], "O63": [4.4, 1.37, 6.87], "Y64": [3.65, 6.37, 8.19], "Y70": [1.17, 4.09, 9.46], "Y71": [9.33, 10.47, 7.35], "Y73": [3.21, 3.23, 6.65], "Y74": [3.71, 4.8, 0.14], "Y75": [6.11, 3.98, 8.83], "Y79": [5.9, 5.43, 5.28], "Y85": [6.75, 6.37, 11.08], "Y86": [9.63, 4.66, 9.84], "Y92": [7.94, 10.17, 10.99], "Y94": [7.83, 2.0, 3.7], "Y98": [6.23, 1.99, 11.51], "Y101": [3.0, 4.97, 3.52], "Y104": [5.81, 0.28, 8.14], "C105": [8.48, 3.84, 0.86]}}, {"charge": "−1", "unpaired_electrons": 0, "carriers": "on or beside the defect", "lowest_of_the_charges_tried_at_fermi_levels": "above 3.56 eV", "formation_energy_in_r2scan_ev": 10.43, "correction_included_in_hse06_ev": 0.25, "bonds_of_the_added_C": "O at 1.28, O at 1.33, Y at 2.60 Å", "unpaired_electrons_tried_in_either_method": [0, 2], "starts": {"HSE06": 1, "r²SCAN": 25}, "largest_force_ev_per_angstrom": 0.061, "relaxed_positions_of_atoms_that_moved_over_0.15_angstrom": {"O3": [1.78, 4.94, 7.5], "O4": [10.03, -0.67, 12.1], "O6": [5.63, 1.82, 9.64], "O7": [0.11, 11.0, 3.39], "O8": [0.22, 8.66, 1.05], "O9": [8.36, 1.56, 11.41], "O10": [9.95, 2.76, 4.99], "O12": [6.72, 1.65, 2.32], "O13": [0.2, 2.52, 2.57], "O14": [7.71, 0.22, 6.36], "O15": [8.74, 6.81, 9.91], "O17": [2.55, 5.66, 10.23], "O18": [1.69, 11.43, 9.17], "O19": [6.64, 8.63, 9.99], "O20": [8.6, 8.59, 0.97], "O23": [4.76, 10.14, 6.38], "O25": [6.29, 10.42, 0.72], "O26": [9.14, 3.65, 1.84], "O28": [1.3, 0.25, 0.5], "O29": [5.75, 0.35, 4.42], "O30": [7.88, -0.21, 9.13], "O31": [5.69, 4.34, 11.2], "O32": [7.31, 6.82, 3.82], "O33": [5.47, 7.47, 0.85], "O35": [4.34, 10.88, 9.33], "O38": [5.2, 9.39, 3.43], "O42": [7.22, 3.66, 5.24], "O43": [11.38, 6.28, 10.47], "O44": [7.76, 6.14, 6.59], "O46": [4.29, 4.21, 8.13], "O47": [10.79, 3.05, 10.15], "O49": [10.74, 0.34, 8.8], "O50": [9.45, 0.57, 3.13], "O52": [10.12, 5.61, 5.08], "O54": [8.55, 5.16, 0.34], "O56": [10.57, 5.41, 7.87], "O59": [1.99, 2.3, 8.53], "O60": [4.37, 1.16, 0.53], "O61": [2.27, 7.72, 6.83], "Y64": [3.59, 6.26, 8.25], "Y70": [1.22, 3.99, 9.56], "Y71": [9.12, 10.73, 7.44], "Y75": [6.06, 3.87, 9.03], "Y81": [2.64, 9.67, 8.32], "Y82": [11.51, 10.71, 10.35], "Y83": [9.99, 1.49, 1.28], "Y84": [9.82, 10.07, 2.47], "Y85": [6.78, 6.52, 11.0], "Y86": [9.67, 4.83, 9.72], "Y89": [3.42, 1.18, 10.04], "Y90": [10.09, 7.09, 0.44], "Y91": [11.32, 1.09, 4.4], "Y94": [7.6, 1.73, 4.33], "Y95": [0.35, 9.69, 5.25], "Y98": [6.37, 2.29, 11.97], "Y99": [8.97, 4.29, 6.39], "C105": [8.23, 4.08, 1.04]}}]}